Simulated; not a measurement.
{"formula": "MnPd3Pt4", "space_group": "I4/mmm", "property": "magnetic ground state among collinear orders", "method": {"name": "r²SCAN", "program": "dft", "known_error": "On metals of V to Ni other than oxides and halides in our tests, it told rightly whether a magnet has a net moment or is an antiferromagnet in 82 of 96, made strong magnets' net moments 14% too large on average, and gave moments to 13 of 22 that have no magnetic order. Its competing phases and elements may have used any of our builds. Put on one zero, their energies agreed within 0.13 meV per atom in nine of ten, but about one magnetic run in fifty ended in another state."}, "notes": ["The moments are spins alone, and a site's is that within a sphere whose radius is about 0.4 of its atom's shortest bond.", "A label such as Pd1 counts that element's sites, in the structure's order.", "The values with spin–orbit coupling rest on a further run, with no atom moved and the spins started along c. All the others leave it out.", "The polarisation is averaged over about 0.1 eV.", "Moments that are too large can reverse the polarisation's sign, as they do in iron.", "In our tests r²SCAN made most magnetic metals' net moments too large, a few by over half. A weak moment can be several times too large, and even a large one may not be real."], "caution": "Some of these results are doubtful; see the notes after them.", "structure": {"cell": {"a": 3.891, "c": 15.857}, "sites": [["Mn", "2a", 0, 0, 0], ["Pd", "2b", 0, 0, 0.5], ["Pd", "4e", 0, 0, 0.2526], ["Pt", "8g", 0, 0.5, 0.1227]], "relaxed_in": "r²SCAN", "starting_structure": "a calculated one from the Alexandria database"}, "values": {"magnetic_order": "ferromagnetic", "kind_of_order_is_decided_in_this_method": true, "net_moment_μB_per_formula_unit": 5.93, "magnetisation_T": 0.58, "site_moments_μB": {"Mn": 4.09, "Pd1": 0.37, "Pd2": 0.24, "Pt": 0.26}, "spin_polarisation_at_fermi_level_percent": 3, "with_spin_orbit": {"sizes_of_spin_moments_μB": {"Mn": 4.08, "Pd": {"from": 0.22, "to": 0.35}, "Pt": 0.24}, "net_spin_moment_μB_per_formula_unit": 5.82}, "without_it_on_the_same_k_points": {"sizes_of_spin_moments_μB": {"Mn": 4.1, "Pd": {"from": 0.26, "to": 0.39}, "Pt": 0.28}, "net_spin_moment_μB_per_formula_unit": 6.09}, "list_of_orders": [{"order": "parallel spins", "energy_meV_per_magnetic_atom": 0}, {"order": "spins opposed in none of the Mn–Mn pairs at 3.89 Å and half at 8.40 Å", "energy_meV_per_magnetic_atom": 8.1}, {"order": "spins opposed in none of the Mn–Mn pairs at 3.89 Å and all at 8.40 Å", "energy_meV_per_magnetic_atom": 15.8}, {"order": "spins opposed in half of the Mn–Mn pairs at 3.89 Å and half at 8.40 Å", "energy_meV_per_magnetic_atom": 47}, {"order": "spins opposed in all of the Mn–Mn pairs at 3.89 Å and half at 8.40 Å", "energy_meV_per_magnetic_atom": 73}]}, "ground_state": {"method": "r²SCAN", "program": "dft", "energy_above_hull_meV_per_atom": 7}, "notes_on_the_results": {"notes": ["By their coarse meshes of k-points, the list's energies can be several meV off.", "This is the lowest state found from six collinear starts. The list's distances and energies, per Mn, are from rougher runs with fewer k-points, on the structure relaxed from parallel spins. With the two compared states relaxed and with the full k-points, the best other state of short period (spins opposed in none of the pairs at 3.89 Å and all at 8.40 Å) lies 21 meV per Mn higher. An order that turns over less often, as with two layers up and two down, or unevenly, as with one spin in four, lies closer to parallel spins, at +14.4 meV per Mn with the full k-points, but isn't counted as the best other state."]}}